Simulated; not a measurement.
{"formula": "BN", "space_group": "F-43m", "property": "point defect", "of": {"defect": "B vacancy"}, "method": {"name": "HSE06 supercell at one k-point, with the atoms relaxed from where r²SCAN left them after a search in PBEsol, and corrected for its size", "program": "VASP 6.6.1, with our DFT code for the band gap and the permittivities, and pydefect 0.10.1 for the correction", "known_error": "This sort of defect wasn't checked systematically, but donors' levels deeper than 0.1 eV were 0.3 eV from measured ones on average, and anion vacancies' 0.5 eV; it binds localised holes less deeply than our study in r²SCAN, by up to 2 eV in the widest gaps; those tests had no relaxation in the hybrid."}, "notes": ["At a charge of −1 or above, the vacancy's holes can bond the anions around it in many ways. So further starting structures brought those anions together, or moved one towards the empty site. The most promising new structures, if any, were also relaxed in r²SCAN, and count where it finds them clearly lower. A still lower one isn't ruled out.", "Each charge's spin was chosen at a k-point that splits degenerate levels, and in PBEsol unless another came close there, so a higher one may be the true one.", "The remaining notes are on the crystal's structure and ground state.", "The measured crystal that matches it was made under high pressure, and may be only metastable at normal pressure.", "A real form can lie above another if it is made at high pressure or temperature. DFT can also misrank two forms, as r²SCAN puts rutile above anatase, and hcp Co above bcc.", "The gap in r²SCAN is typically 20 to 30% too narrow, by our tests."], "caution": "Some of these results are doubtful; see the notes after them.", "values": {"host_band_gap_eV": 5.8, "stable_charges": null, "transition_levels": [{"charges": "+1/0", "above_valence_band_eV": null, "below_conduction_band_eV": null}, {"charges": "0/-1", "above_valence_band_eV": null, "below_conduction_band_eV": null}, {"charges": "-1/-2", "above_valence_band_eV": null, "below_conduction_band_eV": null}, {"charges": "-2/-3", "above_valence_band_eV": 3.82, "below_conduction_band_eV": 1.97}]}, "structure": {"cell": {"a": 3.61}, "sites": [["B", "4a", 0, 0, 0], ["N", "4c", 0.25, 0.25, 0.25]], "relaxed_in": "r²SCAN", "starting_structure": "a measured one from the Crystallography Open Database"}, "ground_state": {"method": "r²SCAN", "program": "our DFT code", "energy_above_hull_meV_per_atom": 59, "magnetic_order": "none"}, "notes_on_the_results": {"notes": ["Charges from +1 to −3 were calculated, in a supercell of 128 atoms whose images lie 10.2 Å apart. There, at one mean-value k-point, away from Γ, VASP relaxed 24 defect structures with PBEsol, and then, with r²SCAN, the best at each charge that the defect held. A relaxation stops, often at its first step in the second functional, once it is predicted to gain under 4 meV more in the first or 8 meV in the second, and that gain is counted. One that runs out of steps may have up to 50 meV left. The size correction (after Kumagai and Oba) uses a static permittivity of 6.9.", "VASP then relaxed the perfect cell and six of the defect's structures in HSE06, on the same lattice. The perfect cell's atoms hardly moved. The valence-band top is the perfect cell's highest level, moved by r²SCAN's step from its k-point to the true top, and the gap of 5.8 eV is HSE06's by our DFT code.", "The study in r²SCAN has these doubts. At a charge of −1 the second hole comes out 1.21 eV less deep than the first, but from plain r²SCAN, which tends to spread such carriers. So that charge may well lie lower, and its energy and levels aren't settled. That charge may be the lowest in mid-gap, so the energy there isn't settled. With the Fermi level at the valence-band top, N on B's site and a distant vacancy of N together cost 0.6 eV less, so there this vacancy may turn into such a pair. Whether a charge more positive than −1 is stable isn't known, since that turns on an energy that this method can't give. The hybrid started only from its structures, so a level beside a charge of −1 isn't settled here either.", "With r²SCAN, VASP also ran the states that are stable or nearly so in a larger supercell, of 280 atoms whose images lie 13.0 Å apart, but not every run there finished and came to rest. So they all keep the first cell's energies.", "As the Fermi level rises through the gap, the defect's charge seems to go from +1 to 0, then −1, then −2, then −3. (+1/0) isn't settled, and came out 0.28 eV above the valence-band top and 5.52 eV below the conduction-band bottom. (0/−1) isn't settled, and came out 2.18 eV above the valence-band top and 3.62 eV below the conduction-band bottom. (−1/−2) isn't settled, and came out 3.08 eV above the valence-band top and 2.72 eV below the conduction-band bottom. (−2/−3) lies 3.82 eV above the valence-band top and 1.97 eV below the conduction-band bottom.", "Counting from the valence-band top, the study from r²SCAN's energies, in the same gap, has (0/−1) at 2.23 eV; (−1/−2) unsettled at 3.04 eV; (−2/−3) at 4.25 eV. That study's energy at a charge of −2 isn't plain r²SCAN's, whose self-interaction tends to spread a carrier. The trapped hole's energy is taken from its orbital, as calculated in the same structure without that carrier. Not all of that study's levels are settled.", "At a charge of −3, its 4 nearest N (at first 1.56 Å away) move about 0.15 Å outwards. At a charge of −2, with one unpaired electron and 54% of the atoms' spin on one N, its 4 nearest N (at first 1.56 Å away) move about 0.15 Å outwards. At a charge of −1, with two unpaired electrons and 53% of the atoms' spin on two N, its 4 nearest N (at first 1.56 Å away) move about 0.15 Å outwards. At a charge of 0, with three unpaired electrons and 72% of the atoms' spin on four N, its 4 nearest N (at first 1.56 Å away) move about 0.15 Å outwards. At a charge of +1, with two unpaired electrons and 71% of the atoms' spin on four N, its 4 nearest N (at first 1.56 Å away) move about 0.2 Å outwards.", "The defect's own relaxation in HSE06 gained 0.13 eV at +1, 0.01 eV at 0, 0.01 eV at −1, 0.00 eV at −2 and 0.01 eV at −3. With self-interaction taken out, the study in r²SCAN traps a hole 4.25 eV from the valence-band top, at a charge of −2. Methods can differ by half an eV or more on such a carrier, even on one structure.", "The following capture's numbers are only for information, and aren't settled, since its level isn't. At a charge of −2 the defect can capture a hole from the valence-band top, which frees 3.08 eV. The atoms then move, by 0.4 amu^½ Å in mass-weighted distance, and give 0.39 eV to phonons, so the emission peaks at 2.69 eV. Of that relaxation, 0.18 eV is the correction for the cell's size, mostly for the ions' polarisation beyond it. The motion and its forces are only those within the cell. By the forces that set off that motion, the phonons' mean energy is 132 meV, and so the Huang–Rhys factor is 2.9. That makes the band 0.53 eV wide at half its height in the cold, and 0.54 eV at 300 K. The two states' parabolas cross 4.7 eV up, which is the classical barrier to capture without light. Any error in HSE06's gap passes into these energies.", "HSE06 often makes so wide a gap too narrow, by a few tenths of an eV or, in the widest, by over 2 eV, so levels may lie further from one edge or both than is given, and one just inside the true gap may be missed.", "The remaining notes are on the crystal's structure and ground state.", "The crystal lies 59 meV per atom above another structure of this formula, a measured one (COD 9008997) in space group P6_3/mmc, whose strongest bonds, judged by their lengths, form layers."]}, "run_times": {"this_property": ["Our DFT code, r²SCAN single point (2 atoms, 9×9×9 k-mesh): 5 s on 4 vCPUs (AMD EPYC).", "Our DFT code, HSE06 single point with band energies (2 atoms, 432 k-points, bands at 1 k-point): 8 s on 16 vCPUs (AMD EPYC).", "Our DFT code, r²SCAN single point with band energies (2 atoms, 11×11×11 k-mesh, bands at 4 k-points): 2 s on 4 vCPUs (Intel Xeon 6975P-C).", "Our DFT code, r²SCAN DFPT Γ-point phonons, permittivity and Born charges with their ground state (2 atoms, 9×9×9 k-mesh, further k-points of its own for the field's response): 5 s on 4 vCPUs (Intel Xeon 6975P-C).", "pydefect, finite-size charge corrections, 41 runs: 2 to 4 s each on 4 vCPUs, summing to 93 s.", "Its runs, timed or not, include those on the perfect crystal, and the semilocal search for the defect's structures."]}}